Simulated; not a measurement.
{"material": "amorphous Si₅₈N₄₂ at 2.467 g/cm³", "family": "covalent amorphous films", "design": {"base": "Si", "second": "N", "second_percent": 42, "third": null, "third_percent": 0, "fourth": null, "fourth_percent": 0, "packing": 89}, "nominal_atomic_percent": {"N": 42.0, "Si": 58.0}, "method": "Learned potentials (NEPs) cooled 6 melts of about 100 atoms (starting temperature 3300 to 3700 K) at 6 to 26 K/ps, at the design's density. Of several coolings of each, the amorphous one of lowest energy was annealed by the learned potential PET-MAD. The amorphous ones were 6 from NEP89. r²SCAN+rVV10 then relaxed each glass's atoms at 0 K. Springs hindered gas molecules from forming while it was hot, and where there is Si they also hinder any O from bonding to C or H. The density is an input. So fast a quench leaves far more dangling bonds than a real film has, and the composition may really crystallise or unmix. VASP then calculated the cells in r²SCAN+rVV10 at one k-point, without spin. A cell counts as relaxed if no force is over 0.15 eV/Å. A learned potential proposes how the ions follow a strain or a field, and directions in which it slides are pinned. That can leave one cell's modulus a fifth too high. The moduli are Voigt's averages, an upper bound. Neighbours are counted within 0.4 Å of the sum of their covalent radii but not across four-membered rings, and their means are over the atoms other than hydrogen. The mean bond length averages each kind of bond's median, and leaves out bonds to hydrogen. The formation energy is from the elements' crystals and molecules, whose runs had their own cutoff and k-meshes, with no correction. The electrons' responses are plain r²SCAN's. ε∞ and the Born charges are from our DFT code, by perturbation theory on a 6×6×6 mesh, and the ions' part of κ from its r²SCAN+rVV10 forces at one k-point, all with the cells as VASP had relaxed them. VASP's spectrum, of independent electrons on a 2×2×2 mesh, serves only to test each cell's gap and ε∞. No index is given.", "check_against_measurements": {"summary": "Against measurements on deposited films, at their measured densities, this method's mean error, and its root-mean-square error in a change, were: Young's modulus 15% high and 31% (9 cases, and 4 with no value); index 31% high and 76% (10 cases, and 7 with no value); dielectric constant κ 4% low and 23% (13 cases, and 1 with no value). Over amorphous materials of all sorts, they were 1% high and 2% for 50 bond lengths, and 1% high and 13% for 53 coordination numbers. The index did no better than predicting no change. No formation energy or thermal conductivity was compared. Those cases had ε∞, the Born charges and the forces from VASP, so κ with our DFT code's hasn't been compared with measurements.", "properties": {"Young's modulus": {"bar": "missed, with an error in a change of 31%, against a bar of 22% and 143% for predicting no change", "least_change_taken_as_resolved": "37%"}, "dielectric constant κ": {"bar": "missed, with an error in a change of 23%, against a bar of 15% and 40% for predicting no change", "least_change_taken_as_resolved": "27%"}, "mean bond length": {"bar": "missed, with an error in a change of 2.7% among films, against a bar of 2% and 22% for predicting no change", "least_change_taken_as_resolved": "4%"}, "mean coordination number": {"bar": "missed, with an error in a change of 13% (15% among films), against a bar of 10% and 69% for predicting no change", "least_change_taken_as_resolved": "17%"}}, "failed": {"refractive index": "an error in a change of 76%, against a bar of 3.5% and 18% for predicting no change"}}, "density_g_per_cm3": {"mean": 2.467, "standard_error": 0.0, "cells": 6}, "youngs_modulus_gpa": {"mean": 166.815, "standard_error": 1.504, "cells": 6}, "static_dielectric_constant": {"mean": 11.817, "standard_error": 0.212, "cells": 2}, "mean_coordination": {"mean": 3.523, "standard_error": 0.019, "cells": 6}, "mean_bond_length_angstrom": {"mean": 1.939, "standard_error": 0.003, "cells": 6}, "formation_energy_ev_per_atom": {"mean": -0.645, "standard_error": 0.006, "cells": 6}, "pressure_gpa": {"mean": -4.711, "standard_error": 0.687, "cells": 6}, "reuss_lower_bound_on_youngs_modulus_gpa": 161.127, "neighbours": {"N": {"Si": {"number": 3.004, "median_distance_angstrom": 1.757}}, "Si": {"N": {"number": 2.175, "median_distance_angstrom": 1.757}, "Si": {"number": 1.724, "median_distance_angstrom": 2.396}}}, "notes_on_the_results": {"remarks": ["Cell 3 gave no response to a field. Its gap in r²SCAN is under 0.25 eV on the spectrum's mesh. Defect levels often inflate such a cell's ε∞, so it has no ε∞ or κ.", "Cell 4 gave no response to a field. Its ε∞ was very uneven or far too large, as a level in the gap can make it, and is left out.", "The cells that count have small voids, as 2% of their volume lies over 2.5 Å from any atom.", "HSE06's highest filled and lowest empty levels at Γ, which may be a defect's, lie 1.03, 1.06, 0.61, 0.80 eV apart in the cells. It puts the six levels on each side of the gap 0.46 eV further apart, on average, than r²SCAN does."]}, "run_times": ["melt and quenches on learned NEPs in LAMMPS, and an anneal on PET-MAD-S 1.6, 6 runs (100 atoms): 2,502 to 5,611 s each on 4 vCPUs (AMD EPYC, Intel Xeon).", "r²SCAN response to a field in our DFT code, 3 runs (100 atoms): 114 to 124 s each on one H100.", "r²SCAN+rVV10 force constants in our DFT code, along moves proposed by the learned potential PET-MAD-S 1.6, 3 runs (100 atoms): 195 to 465 s each on 8 vCPUs (AMD EPYC, Intel Xeon)."]}